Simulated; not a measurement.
{"formula": "ZnNiFe4O8", "space_group": "R3m", "property": "surface energy and band edges", "of": {"face": "(0 1 -1 2)", "terminations": ["half a plane of Zn, with Fe2O4 at 1.09 Å beneath it as cut", "half a plane of Zn, with NiFeO2 at 1.00 Å beneath it as cut"]}, "method": {"name": "r²SCAN+U (U = 2.4 eV on Ni and 2.5 eV on Fe) on a slab, with HSE06 for the band edges that are marked so", "program": "dft"}, "notes": ["The cut leaves half of one plane on each side, and a face that ends in a whole plane can have very different values.", "The cut breaks 8.5 Fe–O (2.05 to 2.07 Å), 5.7 Zn–O (1.95 to 1.97 Å) and 2.8 Ni–O (2.08 Å) bonds per nm², for the two new faces together.", "The slab's two sides differ, so its energy and stress are their means, and any pair of numbers is in the order of the terminations.", "With a U, the d or f electrons at a face may have several states, and no other was sought.", "The slab is bare and stoichiometric. A learned potential (PET-OMat) chose its cut and starting positions, from which r²SCAN+U relaxed it, with its middle held.", "The remaining notes are on the crystal's structure and ground state.", "In our tests on oxides, the gap in r²SCAN with a U missed measured ones by 0.5 eV on average, and was about as often too wide as too narrow.", "r²SCAN+U can choose the wrong magnetic order, or give one to a crystal that really has none."], "caution": "Some of these results are doubtful; see the notes after them.", "values": {"mean_surface_energy_J_per_m2": null, "ionisation_energy_eV": null, "electron_affinity_eV": null}, "structure": {"cell": {"a": 5.959, "c": 14.468}, "sites": [["Zn", "3a", 0, 0, 0], ["Ni", "3a", 0, 0, 0.3774], ["Fe", "3a", 0, 0, 0.7553], ["Fe", "9b", 0.1647, 0.8353, 0.2118], ["O", "3a", 0, 0, 0.136], ["O", "3a", 0, 0, 0.6224], ["O", "9b", 0.1596, 0.8404, 0.4655], ["O", "9b", 0.1783, 0.8217, 0.9555]], "relaxed_in": "r²SCAN+U (U = 2.4 eV on Ni and 2.5 eV on Fe)", "starting_structure": "a calculated one from the Materials Project", "slab": {"atoms": 140, "thickness_A": 21.0, "surface_cell": {"a": 8.4, "b": 8.4, "gamma": 89.7}}}, "ground_state": {"method": "r²SCAN+U", "program": "dft", "energy_above_hull_meV_per_atom": 8, "magnetic_order": "ferrimagnetic"}, "notes_on_the_results": {"notes": ["Those differ slightly, which adds to the error of any difference between the runs, and can by itself fail a check.", "The slab, or the cell that it's set against, may not have kept the crystal's state of spins and orbitals, since the slab has under a quarter of that cell's gap. So its figures are unreliable, and none is given as a value."], "on_the_method": {"known_error": "None applies, since it gives no value."}}, "run_times": {"this_property": ["The learned potential PET-OMat, first guess at the structure, which DFT may not use (14 atoms): 8 s on 4 vCPUs (AMD EPYC).", "The learned potential PET-OMat, screening and relaxations of candidate slabs, 3 runs (at most 96 atoms): from 1.8 min (1 face) to 5.3 min (13 faces) on 16 vCPUs (AMD EPYC), summing to 11 min.", "r²SCAN+U single point, 25 runs (spin-polarised): from 24 s (28 atoms, 40 k-points) to 21 min (84 atoms, 60 k-points, cell with vacuum) on 16 vCPUs (Intel Xeon), summing to 3.0 h.", "r²SCAN+U single point, 3 runs (14 atoms, spin-polarised): from 46 s (80 k-points) to 61 s (96 k-points) on 4 vCPUs (Intel Xeon), summing to 2.6 min.", "r²SCAN+U single point, 6 runs (140 atoms, spin-polarised, cell with vacuum): from 30 min to 71 min (both of those: 49 k-points) on 32 vCPUs (Intel Xeon), summing to 4.7 h.", "r²SCAN+U relaxation in a fixed cell, 5 runs (spin-polarised, cell with vacuum): from 96 s (84 atoms, 4 k-points, 5 steps) to 38 min (140 atoms, 9 k-points, 6 steps) on 16 vCPUs, summing to 69 min.", "r²SCAN+U relaxation in a fixed cell, 3 runs (140 atoms, spin-polarised, cell with vacuum): from 24 min (25 k-points, 3 steps) to 32 min (28 k-points, 8 steps) on 32 vCPUs (Intel Xeon), summing to 80 min.", "r²SCAN+U single point with band energies (140 atoms, 49 k-points, bands at 20 k-points, spin-polarised, cell with vacuum): 41 min on 32 vCPUs (Intel Xeon).", "r²SCAN+U single point with band energies (14 atoms, 4×4×4 k-mesh, bands at 1 k-point, spin-polarised): 20 s on 4 vCPUs (Intel Xeon).", "HSE06 single point with band energies (14 atoms, 4×4×4 k-mesh, bands at 2 k-points, spin-polarised): 89 s on 16 vCPUs (Intel Xeon).", "HSE06 single point (84 atoms, 9 k-points, spin-polarised, cell with vacuum): 39 min on 16 vCPUs (Intel Xeon).", "HSE06 single point, 2 runs (84 atoms, 8 k-points, spin-polarised, cell with vacuum): 16 to 17 min each on 32 vCPUs (Intel Xeon).", "r²SCAN+U relaxation in a fixed cell (84 atoms, 6 k-points, spin-polarised, cell with vacuum, 7 steps): 54 min on 16 vCPUs (Intel Xeon).", "Together these used 328 vCPU-hours.", "These runs were for 6 cuts of its faces together."]}}